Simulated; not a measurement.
{"formula": "UICl2", "space_group": "Cmcm", "property": "effective masses", "method": {"name": "r²SCAN+rVV10 without spin–orbit coupling or phonons, as the bare bands' conductivity masses, averaged over each edge's carriers at 300 K", "program": "The DFT code and BoltzTraP2 26.3.1", "known_error": "We have no test on magnets or on bands as narrow as its holes', whose masses depend strongly on the functional, and whose real carriers often hop as small polarons."}, "notes": ["A carrier's mass is the harmonic mean over directions.", "The distance to the next band is the least at one k-point, among the states within 0.1 eV of the edge.", "A density-of-states mass is that of one band with both spins which would hold as many carriers.", "The moments are held in their order, which a real crystal may have lost at 300 K. Another order, even of nearly the same energy, can halve or double a heavy mass.", "In reality an actinide's 5f bands are much changed by spin–orbit coupling and by correlation, which are left out, so the figures for any edge that is made of them are only a rough guide.", "Coordinates of k are in the reciprocal axes of the conventional cell.", "The remaining notes are on the crystal's structure and ground state.", "A partly filled 5f shell has several states in r²SCAN, and a calculation can end in one that is up to 0.1 eV per atom above the lowest, with another gap and another ranking of the magnetic orders.", "The ground state's moments on uranium are the spins alone, without the orbital moments that spin–orbit coupling brings. The real moments on uranium, and their order, may be quite different, or they may vanish.", "r²SCAN puts the filled 5f levels of uranium too high and the empty ones too low, so the real gap may be much wider than r²SCAN's, as it was by 1.5 to 2 eV in our tests of three dioxides.", "With spin–orbit coupling a gap in r²SCAN+rVV10 is usually too narrow, so it needn't be nearer the real one than the gap without.", "r²SCAN+rVV10 can choose the wrong magnetic order, or give one to a crystal that really has none."], "caution": "Some of these results are doubtful; see the notes after them.", "values": {"electron_mass_mₑ": 1.3, "electron_masses_by_direction_mₑ": {"along a": 1.0, "along b": 1.3, "along c": 1.8}, "electron_density_of_states_mass_mₑ": 0.75, "effective_density_of_conduction_states_at_300_K_per_cm3": 1.6e+19, "conduction_bottom_at": "zone-boundary point k = (0, 1, 0)", "distance_to_the_next_conduction_band_of_its_spin_eV": 0.13, "distance_to_the_conduction_bottom_of_the_other_spin_eV": 0.48, "hole_mass_mₑ": 5.3, "hole_masses_by_direction_mₑ": {"along b": 4.2, "along a": 5.1, "along c": 7.9}, "hole_density_of_states_mass_mₑ": 4.4, "effective_density_of_valence_states_at_300_K_per_cm3": 2.3e+20, "valence_top_at": "near k = (0, 1, 0.25)", "distance_to_the_next_valence_band_of_its_spin_eV": 0.0, "distance_to_the_valence_top_of_the_other_spin_eV": 1.82}, "structure": {"cell": {"a": 4.386, "b": 11.794, "c": 8.667}, "sites": [["U", "4c", 0, 0.258, 0.25], ["I", "4c", 0, 0.5523, 0.25], ["Cl", "8f", 0, 0.159, 0.5633]], "relaxed_in": "r²SCAN+rVV10", "starting_structure": "a calculated one from the Alexandria database"}, "ground_state": {"method": "r²SCAN+rVV10", "program": "dft", "energy_above_hull_meV_per_atom": 14, "magnetic_order": "ferromagnetic"}, "notes_on_the_results": {"notes": ["The gap of these bands, 1.13 eV, is well under HSE06's, 2.24, so their edges may be other states than the real ones, or have other shapes.", "The remaining notes are on the crystal's structure and ground state.", "The crystal's relaxation moved far from the starting structure.", "The crystal's strongest bonds, judged by their lengths, formed layers before its relaxation, and now form a three-dimensional network."]}, "run_times": {"this_property": ["r²SCAN+rVV10 single point with band energies, 7 runs (8 atoms, 384 k-points, spin-polarised): from 30 s (bands at 1 k-point) to 86 s (bands at 320 k-points) on 16 vCPUs, summing to 7.0 min.", "BoltzTraP2, band interpolation and Boltzmann transport (8 atoms, 12 bands, 306 irreducible k-points): 18 s on 4 vCPUs (Intel Xeon).", "Together these used 1.9 vCPU-hours."]}}